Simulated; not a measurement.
{"formula": "MnGa2Se3S", "space_group": "P1", "property": "Bader charges", "method": {"name": "r²SCAN, with Bader's analysis of the density", "program": "our DFT code", "known_error": "In our tests on over 100 crystals, our DFT code's and VASP's mean charges of an element differed by 0.01 e in the median, and by about 0.3 e at most, in perchlorates, where our DFT code's match a calculation with all the electrons."}, "notes": ["A Bader charge is not an oxidation state: in a salt it's usually smaller, and in an alloy it also counts how the atoms share the space.", "Our own script averages the atoms' charges, and gives any maximum of the density on a bond between two like atoms of a non-metal or metalloid to those atoms.", "The remaining notes are on the crystal's structure and ground state.", "r²SCAN can choose the wrong magnetic order, or give one to a crystal that really has none."], "caution": "The crystal's structure or ground state is in some doubt; see the notes after the results.", "values": {"mean_charges_e": {"Mn": 1.16, "Ga": 1.14, "Se": -0.82, "S": -0.98}, "mean_basin_volumes_Å3": {"Mn": 15.2, "Ga": 14.1, "Se": 32.6, "S": 29.5}}, "structure": {"cell": {"a": 5.617, "b": 5.674, "c": 6.647, "alpha": 115.18, "beta": 114.21, "gamma": 90.54}, "sites": [["Mn", "1a", 0, 0, 0], ["Ga", "1a", 0.2412, 0.7315, 0.4869], ["Ga", "1a", 0.4842, 0.4854, 0.9931], ["Se", "1a", 0.104, 0.5861, 0.7231], ["Se", "1a", 0.6048, 0.1196, 0.7238], ["Se", "1a", 0.8573, 0.8676, 0.2614], ["S", "1a", 0.372, 0.3828, 0.2475]], "relaxed_in": "r²SCAN", "starting_structure": "a calculated one from the Open Quantum Materials Database"}, "ground_state": {"method": "r²SCAN", "program": "our DFT code", "energy_above_hull_meV_per_atom": 4, "magnetic_order": "antiferromagnetic"}, "notes_on_the_results": {"notes": ["The remaining notes are on the crystal's structure and ground state.", "Without a U, the gap in r²SCAN of a compound with moments on an open d shell can be several times too narrow."]}, "run_times": {"this_property": ["Our DFT code, r²SCAN single point with Bader charges (14 atoms, 140 k-points, spin-polarised): 80 s on 16 vCPUs (AMD EPYC)."]}}